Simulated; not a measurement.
{"formula": "TaFe2Ni", "space_group": "P4/mmm", "property": "plasma frequency and Fermi velocity", "method": {"name": "r²SCAN", "program": "The DFT code and BoltzTraP2 26.3.1", "known_error": "In our tests on 28 metals, its plasma frequencies missed the measured ones by 13% in the median and were mostly too high, most of all in the magnets Fe and FeSn, at 1.7 and 2.6 times the measured."}, "notes": ["BoltzTraP2 interpolated the bands from 360 irreducible k-points. The sums over the Fermi surface are at 300 K, without spin–orbit coupling. The plasma frequency is Drude's, unscreened. All electrons are taken to have one mean free path λ, which isn't calculated. Correlations that make electrons heavier are left out.", "These are the figures of the magnetic order that is given, and can change much with that order.", "The remaining notes are on the crystal's structure and ground state.", "r²SCAN puts the magnetic metals Cr, Fe and Co too low in energy beside many of their compounds, so one that has been made can seem unstable, most of all where that element is among its competing phases.", "r²SCAN can give a metal moments that are too large, or that the real one lacks, and can choose the wrong order."], "structure": {"cell": {"a": 3.647, "c": 3.743}, "sites": [["Ta", "1a", 0, 0, 0], ["Fe", "2e", 0, 0.5, 0.5], ["Ni", "1c", 0.5, 0.5, 0]], "relaxed_in": "r²SCAN", "starting_structure": "a calculated one from the Alexandria database"}, "values": {"plasma_frequency_eV": 4.15, "rms_fermi_velocity_1e5_m_per_s": 4.18, "resistivity_times_mean_free_path_1e-16_ohm_m2": 13.0, "lowest_plasma_frequency_eV": 4.07, "highest_plasma_frequency_eV": 4.3, "resistivity_times_mean_free_path_along_best_axis_1e-16_ohm_m2": 11.3, "resistivity_times_mean_free_path_along_worst_axis_1e-16_ohm_m2": 14.0, "spin_polarisation_of_current_percent": -53}, "ground_state": {"method": "r²SCAN", "program": "dft", "energy_above_hull_meV_per_atom": 122, "magnetic_order": "ferromagnetic"}, "notes_on_the_results": {"notes": ["The plasma frequency is 4.07 eV in the ab plane and 4.30 along c, with a root mean square of 4.15.", "The resistivity times λ is 14.0 × 10⁻¹⁶ Ω m² in the ab plane and 11.3 along c, with a harmonic mean of 13.0.", "The mean plasma frequency is 2.02 eV for the majority spin and 3.63 eV for the minority spin, which add in squares. In these sums the two spins have 0.02 and 0.45 states per eV and atom, with root-mean-square velocities of 10.1 and 3.73 × 10⁵ m/s. With one relaxation time, the current's spin polarisation is 53%, in favour of the minority spin."]}, "run_times": {"this_property": ["r²SCAN single point with band energies (4 atoms, 4,056 k-points, bands at 150 k-points, spin-polarised): 34 s on 4 vCPUs (AMD EPYC).", "r²SCAN single point with band energies, 2 runs (4 atoms, 4,056 k-points, spin-polarised): 11 s (bands at 360 k-points) and 12 s (bands at 320 k-points) on 16 vCPUs (AMD EPYC).", "BoltzTraP2, band interpolation and Boltzmann transport, 2 runs (4 atoms): 12 s (9 bands, 150 irreducible k-points) and 17 s (10 bands, 360 irreducible k-points) on 4 vCPUs (AMD EPYC).", "Together these used 10 vCPU-minutes."]}}